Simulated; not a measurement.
{"material": "amorphous C₅₁H₂₉Si₁₅O₅ at 2.197 g/cm³", "nominal_atomic_percent": {"C": 51.0, "H": 29.0, "O": 5.0, "Si": 15.0}, "how_its_cells_were_made": "Learned potentials (NEPs) cooled 6 melts of about 124 atoms (starting temperature 3800 to 4000 K) at 8.3 to 35 K/ps, at the stated density. Of several coolings of each, the amorphous one of lowest energy was annealed by the learned potential PET-MAD. The amorphous ones were 6 from NEP89. VASP, in r²SCAN+rVV10 without spin, then relaxed each glass's atoms at 0 K. Springs hindered gas molecules from forming while it was hot, and O from bonding to C or H. The density is an input. So fast a quench leaves far more dangling bonds than a real film has, and the composition may really crystallise or unmix.", "cell": "Number 1 of 6. One cell's values scatter about the glass's.", "atoms_in_the_cell": {"C": 64, "H": 36, "O": 6, "Si": 19}, "structure": {"method": "A learned potential's quench, last relaxed in r²SCAN+rVV10 by our DFT code.", "cubic_cell_side_angstrom": 10.273, "positions_angstrom": {"C": [[1.58, 3.41, 0.02], [5.83, 9.37, 5.4], [2.36, 2.26, 2.86], [6.96, 8.62, 2.94], [8.14, 5.63, 8.45], [3.17, 5.41, 8.5], [0.25, 0.16, 4.26], [3.73, 7.43, 9.64], [3.26, 5.22, 0.67], [1.19, 4.14, 9.02], [1.63, 1.92, 5.43], [5.16, 6.96, 9.68], [3.46, 8.76, 0.09], [9.17, 4.63, 7.83], [10.13, 4.1, 8.83], [8.53, 2.35, 9.37], [4.42, 5.09, 6.4], [4.54, 5.39, 1.32], [8.39, 3.5, 7.24], [3.91, 10.01, 9.47], [4.74, 4.64, 2.53], [3.48, 4.07, 5.92], [5.49, 6.17, 0.65], [7.78, 3.88, 6.02], [2.29, 7.42, 6.08], [0.44, 4.98, 4.72], [6.81, 5.51, 8.17], [4.89, 0.06, 1.4], [6.92, 6.28, 0.87], [3.48, 4.29, 3.28], [8.09, 2.38, 7.98], [1.66, 2.67, 6.61], [2.79, 3.44, 2.27], [5.56, 6.58, 4.59], [4.42, 5.53, 7.81], [8.06, 5.13, 5.53], [2.9, 6.14, 9.79], [2.84, 7.5, 2.83], [2.27, 4.49, 8.09], [4.11, 9.07, 1.44], [10.11, 3.9, 3.81], [8.46, 0.93, 6.07], [7.52, 1.17, 7.28], [6.5, 10.17, 9.88], [2.92, 10.2, 7.27], [5.04, 0.42, 10.19], [2.48, 2.4, 4.34], [1.95, 1.1, 1.98], [0.57, 1.0, 5.42], [9.29, 0.71, 3.65], [3.32, 3.55, 4.61], [2.56, 4.06, 0.98], [0.21, 2.98, 0.65], [2.51, 3.69, 6.9], [9.06, 0.89, 2.32], [5.02, 5.89, 5.52], [4.23, 9.96, 7.98], [6.72, 8.85, 6.5], [9.56, 3.17, 9.77], [9.82, 0.96, 6.4], [4.0, 8.37, 2.6], [8.14, 0.86, 4.62], [7.61, 1.13, 1.96], [5.51, 6.06, 8.5]], "H": [[2.61, 8.25, 5.45], [2.88, 5.19, 3.42], [5.82, 7.83, 9.66], [2.47, 7.01, 1.93], [2.09, 2.5, 9.93], [6.74, 7.75, 6.58], [6.91, 3.72, 1.51], [3.03, 6.76, 3.59], [2.39, 6.5, 5.52], [2.19, 9.48, 7.6], [2.58, 1.19, 1.09], [6.6, 4.69, 7.5], [1.07, 0.04, 3.57], [2.04, 8.12, 3.22], [3.51, 7.71, 8.61], [3.05, 0.42, 9.55], [9.07, 3.68, 4.06], [4.25, 3.25, 9.84], [2.25, 0.14, 2.4], [2.37, 8.83, 0.21], [2.55, 0.91, 7.55], [7.45, 5.34, 0.74], [2.98, 7.37, 6.92], [1.83, 6.36, 9.83], [6.99, 3.25, 5.61], [1.45, 4.7, 5.0], [8.58, 4.42, 1.7], [8.58, 6.43, 9.04], [2.98, 10.18, 6.18], [4.5, 0.81, 2.09], [0.55, 5.92, 4.18], [0.33, 2.95, 3.97], [10.05, 1.13, 7.45], [7.33, 6.94, 0.1], [4.67, 9.01, 7.68], [0.9, 2.47, 7.35]], "O": [[10.17, 8.02, 0.49], [8.62, 9.04, 8.77], [0.28, 0.17, 10.05], [0.07, 7.93, 3.27], [0.37, 5.77, 1.68], [0.64, 8.3, 8.22]], "Si": [[6.72, 1.65, 3.63], [0.24, 1.15, 1.16], [7.69, 7.02, 2.4], [6.33, 3.84, 2.86], [5.36, 8.3, 3.87], [5.45, 1.28, 7.34], [5.25, 2.21, 9.54], [7.27, 1.62, 0.17], [10.0, 4.27, 1.99], [6.68, 9.82, 1.56], [7.64, 9.27, 4.65], [9.71, 5.57, 6.25], [7.28, 9.79, 8.17], [10.07, 8.99, 9.45], [5.0, 0.75, 5.06], [9.91, 8.69, 4.7], [7.13, 5.61, 4.08], [0.53, 7.64, 6.66], [9.88, 7.2, 1.88]]}}, "density": {"method": "It's an input.", "g_per_cm3": 2.2}, "pressure": {"method": "The static pressure at that density, in r²SCAN+rVV10 by our DFT code.", "known_error": "It was within 1.5 GPa of VASP's in 19 films. It depends on the quench, and isn't a prediction of a deposited film's stress.", "gpa": 2.4}, "thermal_conductivity": {"method": "Calculated by the harmonic theory of Allen and Feldman, in r²SCAN+rVV10 without spin, by our plane-wave PAW DFT code. That relaxed the cell's atoms again at its volume, to 0.003 eV/Å, and found its force constants by perturbation theory, at 500 eV and the k-point (¼, ¼, ¼). They were interpolated to 4×4×4 wavevectors. The long-ranged forces of the Born charges are left out in this cell, where the filled and empty levels at that k-point, which may be a defect's, lie within 0.5 eV, and the levels there are smeared by 0.05 eV. A mode's diffusivity sums its couplings to the others by the heat flux, and we gave that sum's delta function a Gaussian's standard deviation of 2.1 meV, which is four spacings of the lower half of the modes. The modes have Bose–Einstein statistics, and the structure is frozen at every temperature. Anharmonicity, the long free paths of sound waves, any electrons' heat and a film's interfaces are left out.", "known_error": "It failed its check, and can read far too low. For 17 films of silicon nitride, silicon and carbon at room temperature, it gave a median 0.7 of the measured value, and 0.4 to 1.0 for eight in ten. It told them apart no better than one constant does. Hydrogenated silicon came out at a third of the measured value, and a bulk diamond-like carbon at under a tenth. Three carbon films read 0.8 to 1.5 at room temperature, and 0.4 to 0.9 at 100 K.", "cautions": ["Some of these results are doubtful; see the notes after them."], "at_300_k_w_per_m_k": 0.975, "along_x_y_and_z_at_300_k_w_per_m_k": [0.795, 0.739, 1.39], "by_temperature_w_per_m_k": {"100 K": 0.405, "150 K": 0.614, "200 K": 0.77, "250 K": 0.887, "300 K": 0.975, "400 K": 1.09, "500 K": 1.17, "600 K": 1.22}, "notes_on_the_results": {"cautions": ["In this cell, halving or doubling the Gaussian changes the value at 100 K by 11%."]}}, "run_times": ["r²SCAN+rVV10 relaxation, perturbation theory and Allen–Feldman sums in our DFT code (125 atoms): 610 s on 16 vCPUs (AMD EPYC)."]}